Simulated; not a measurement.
{"formula": "TlEuS2", "space_group": "R-3m", "property": "altermagnetism and spin splitting", "method": {"name": "r²SCAN+rVV10", "program": "dft", "known_error": "Its classing of a given order agreed with a second analysis for all 137 antiferromagnets in our tests, so it is as sure as the calculated order and structure."}, "notes": ["These values belong to the calculated collinear order, which may well not be the real one, and another order would have others.", "The values leave out spin–orbit coupling.", "The remaining notes are on the crystal's structure and ground state.", "r²SCAN can make the volume of a compound of divalent Eu 5% too small. It also binds trivalent Eu too weakly, by about 0.6 eV for each Eu atom beyond its usual error, in our test against measurement."], "caution": "The crystal's structure or ground state is in some doubt; see the notes after the results.", "values": {"is_altermagnet": false, "largest_spin_moment_within_a_sphere_μB": 6.38}, "structure": {"cell": {"a": 4.145, "c": 21.399}, "sites": [["Tl", "3a", 0, 0, 0], ["Eu", "3b", 0, 0, 0.5], ["S", "6c", 0, 0, 0.2362]], "relaxed_in": "r²SCAN+rVV10", "starting_structure": "a calculated one from the Materials Project"}, "ground_state": {"method": "r²SCAN+rVV10", "program": "dft", "energy_above_hull_meV_per_atom": 34, "magnetic_order": "antiferromagnetic"}, "notes_on_the_results": {"notes": ["In the calculated order, spins are parallel out to 7.18 Å, and opposed in all of the Eu–Eu pairs at 7.52 Å and in none at 8.29 Å. The real crystal's pattern can be another.", "It isn't an altermagnet, since a translation takes one spin's atoms to the other's, which makes the two spins' bands the same at every k-point. None of the orders that were searched is one.", "The remaining notes are on the crystal's structure and ground state.", "Its Eu has a moment of about 6 μB, which marks it as trivalent, or nearly so. The real trivalent ion has no moment in its ground state, since its orbital moment, which is left out here, cancels its spin. r²SCAN+rVV10 also puts its one empty majority-spin 4f level at or just above the Fermi level, which closes any real gap or makes it far too narrow.", "r²SCAN puts europium's filled 4f states too high, which often closes a gap. In that functional the crystal's electrons nearly fill whole bands, so the real one may well be a semiconductor.", "r²SCAN+rVV10 can choose the wrong magnetic order in a metal."]}}